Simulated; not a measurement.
{"formula": "K3NaSn2O6", "space_group": "C2/m", "property": "effective masses", "method": {"name": "r²SCAN without spin–orbit coupling or phonons, as the bare bands' conductivity masses, averaged over each edge's carriers at 300 K", "program": "The DFT code and BoltzTraP2 26.3.1", "known_error": "We have no test on bands as narrow as its holes', whose masses depend strongly on the functional, and whose real carriers often hop as small polarons, while in our tests the electrons' masses of 12 semiconductors were 8% off HSE06's."}, "notes": ["A carrier's mass is the harmonic mean over directions.", "The distance to the next band is the least at one k-point, among the states within 0.1 eV of the edge.", "Coordinates of k are in the reciprocal axes of the conventional cell.", "The remaining notes are on the crystal's structure and ground state.", "The gap in r²SCAN is typically 20 to 30% too narrow, by our tests."], "structure": {"cell": {"a": 5.656, "b": 9.799, "c": 6.407, "beta": 107.14}, "sites": [["K", "2a", 0, 0, 0], ["K", "4g", 0, 0.3442, 0], ["Na", "2d", 0, 0.5, 0.5], ["Sn", "4h", 0, 0.167, 0.5], ["O", "4i", 0.1916, 0, 0.6829], ["O", "8j", 0.2488, 0.3138, 0.6868]], "relaxed_in": "r²SCAN", "starting_structure": "a calculated one from the Open Quantum Materials Database"}, "values": {"electron_mass_mₑ": 0.38, "electron_masses_by_direction_mₑ": {"at 2° from the normal to the ab plane": 0.47, "across that direction": 0.35}, "electron_density_of_states_mass_mₑ": 0.38, "effective_density_of_conduction_states_at_300_K_per_cm3": 5.8e+18, "conduction_bottom_at": "Γ", "distance_to_the_next_conduction_band_eV": 3.33, "hole_mass_mₑ": 5.3, "hole_masses_by_direction_mₑ": {"at 6° from [101]": 2.9, "along b": 8.0, "at 13° from [10−1]": 11}, "hole_density_of_states_mass_mₑ": 8.3, "effective_density_of_valence_states_at_300_K_per_cm3": 6e+20, "valence_top_at": "near k = (0.25, 1, 0.25)", "distance_to_the_next_valence_band_eV": 0.0}, "ground_state": {"method": "r²SCAN", "program": "dft", "energy_above_hull_meV_per_atom": 0, "magnetic_order": "none"}, "run_times": {"this_property": ["r²SCAN single point with band energies, 5 runs (12 atoms, 4×4×4 k-mesh): from 9 s (bands at 109 k-points) to 10 s (bands at 320 k-points) on 16 vCPUs (Intel Xeon), summing to 46 s.", "r²SCAN single point with band energies (12 atoms, 4×4×4 k-mesh, bands at 1 k-point): 14 s on 4 vCPUs (Intel Xeon).", "BoltzTraP2, band interpolation and Boltzmann transport (12 atoms, 9 bands, 574 irreducible k-points): 10 s on 4 vCPUs (Intel Xeon).", "Together these used 14 vCPU-minutes."]}}